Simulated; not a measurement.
{"formula": "CoRuGaSi", "space_group": "F-43m", "property": "optical response and colour of a metal", "method": {"name": "r²SCAN", "program": "dft", "known_error": "In our tests on 21 metals, its reflectance near 633 nm missed the measured one by 4 percentage points in the median, but by 19 to 28 in copper, TiN and AuAl₂, and in an earlier test by 38 in VN."}, "notes": ["The spectrum is that of independent particles, without local fields or spin–orbit coupling. The free electrons' damping isn't calculated, but taken as 0.1 eV. The transitions between bands are smeared by 0.1 eV, and their lifetimes, which would smooth peaks and dips, are left out.", "A reflectance is a flat surface's at normal incidence, and the colour is that of its mirror reflection in daylight. They and ε are means over polarisations. The film is free-standing and has that mean ε, and the sunlight is AM1.5G. The sphere is far smaller than the wavelength, and a value for a range is a mean over photon energy.", "These are the figures of the magnetic order that is given, and can change much with that order. The plasma energy and colour can be far off if the moments are false. Its magnetic order, with its orbitals, has less symmetry than the structure, and so adds to any difference between polarisations. Domains, or warmth, would average that part out.", "The lowest plasmon is taken as the first energy at which ε₁ rises through zero with an ε₂ under 2, or under 5 if that zero is sharp. The strongest peak of energy loss can lie far higher. Over 8 eV ε₁ often grazes zero, so the plasmon can be many eV wide, and another zero could have counted. Its energy hasn't been tested against measurement.", "The remaining notes are on the crystal's structure and ground state.", "r²SCAN puts the magnetic metals Cr, Fe and Co too low in energy beside many of their compounds, so one that has been made can seem unstable, most of all where that element is among its competing phases.", "r²SCAN can give a metal moments that are too large, or that the real one lacks, and can choose the wrong order."], "values": {"unscreened_plasma_energy_of_free_electrons_eV": 4.56, "lowest_plasmon_eV": 20.95, "interband_onset_eV": null, "reflectance_percent": {"450 nm": 49, "550 nm": 47, "633 nm": 48, "650 nm": 49}, "permittivity_at_633_nm": {"ε1": 3.4, "ε2": 17}, "interband_ε2": {"0.5 eV": 25, "0.75 eV": 25, "1 eV": 28, "1.25 eV": 26, "1.5 eV": 21, "2 eV": 17, "3 eV": 12, "5 eV": 6.2}, "colour_CIELAB": {"L*": 74, "a*": 1, "b*": 0, "C*": 1}, "sunlight_absorbed_by_an_opaque_piece_percent": 47, "daylight_through_a_10_nm_film_percent": 27, "width_of_hyperbolic_range_eV": null, "absorption_of_a_small_sphere_in_water_um2_per_um3": {"400 to 700 nm": 15, "700 to 1350 nm": 5.9}, "mean_interband_ε2_from_800_to_2500_nm": 25}, "structure": {"cell": {"a": 5.775}, "sites": [["Co", "4a", 0, 0, 0], ["Ru", "4b", 0.5, 0.5, 0.5], ["Ga", "4c", 0.25, 0.25, 0.25], ["Si", "4d", 0.75, 0.75, 0.75]], "relaxed_in": "r²SCAN", "starting_structure": "a calculated one from the Alexandria database"}, "ground_state": {"method": "r²SCAN", "program": "dft", "energy_above_hull_meV_per_atom": 105, "magnetic_order": "antiferromagnetic"}, "notes_on_the_results": {"notes": ["The mean ε₁ first rises through zero at 0.91 eV, but with an ε₂ of 31 that is too damped to count as a plasmon. The lowest zero that is sharp, or has little loss, is the plasmon at 20.95 eV.", "Up to 8 eV, the mean ε₂ of the transitions between bands has local peaks of 28 at 1.0 eV, 12 at 6.2 eV and 21 at 7.8 eV. It is already over 1 at 0.3 eV, the lowest energy that is looked at, so no onset is given. A clear window, in which it stays under 1 just above the plasmon, is looked for only where the plasmon lies under 5 eV.", "Between 0.5 and 5 eV, a small sphere of it in water absorbs with its most prominent peak at 4.64 eV, where its cross-section for each volume is 43 μm² per μm³ and ε is 1.8 + 7.0i for the polarisation that absorbs most. The sphere's plasmon needs ε₁ near −3.5 and a small ε₂.", "From 0.85 eV to 1.20 eV, ε₁ is negative for one polarisation and positive for another, and that is the widest of several such stretches. But to count as hyperbolic it has to be larger in size than ε₂ in both, and no such range is 0.05 eV wide. Within that stretch it comes nearest at 1.04 eV, where ε is −4.5 + 29i along c and 4.0 + 31i along b.", "The order of its spins splits polarisations that the structure makes alike, so its contrast between polarisations and any hyperbolic range may owe something to that order, and aren't given as values."]}, "run_times": {"this_property": ["r²SCAN single point with independent-particle optics (8 atoms, 864 k-points, 104 bands, k·p interpolation between the k-points, spin-polarised): 2.9 min on 4 vCPUs (AMD EPYC)."]}}